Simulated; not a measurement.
{"formula": "Ba2TeSe5", "space_group": "Cm", "property": "electric field gradients and quadrupole couplings", "method": {"name": "r²SCAN+rVV10", "program": "dft", "known_error": "In our tests on 74 crystals, 83 quadrupole couplings of various elements lay typically 10% from the measured ones, and within 25% four times in five, though small ones can be far off."}, "notes": ["The gradients are for atoms at rest. Vzz is the tensor's principal value of largest size. A coupling is the size of eQVzz/h, for the isotope's tabulated quadrupole moment Q (Stone, IAEA, INDC(NDS)-0833, 2021). A site's number counts its element's sites in the structure's order.", "Spin–orbit coupling is left out, which can move the gradients at and beside Te. In our tests it moved some heavy elements' by next to nothing, and Bi's in Bi₂Se₃ by over half.", "The remaining notes are on the crystal's structure and ground state.", "Without spin–orbit coupling, a narrow gap in r²SCAN+rVV10 of a compound of Sb, Te, Hg or Tl can be too wide as well as too narrow."], "values": {"sites": {"Ba1": {"Vzz_1e21_V_per_m2": -1.46, "asymmetry": 0.42, "Vzz_axis": "at 54° to its shortest bond (to Se)", "isotope": "137Ba", "quadrupole_coupling_size_MHz": 8.36, "highest_NQR_line_MHz": 4.3}, "Ba2": {"Vzz_1e21_V_per_m2": -1.86, "asymmetry": 0.47, "Vzz_axis": "at 35° to its shortest bond (to Se)", "isotope": "137Ba", "quadrupole_coupling_size_MHz": 10.6, "highest_NQR_line_MHz": 5.51}, "Te": {"Vzz_1e21_V_per_m2": -81.0, "asymmetry": 0.22}, "Se1": {"Vzz_1e21_V_per_m2": -55.2, "asymmetry": 0.29}, "Se2": {"Vzz_1e21_V_per_m2": 45.3, "asymmetry": 0.06}, "Se3": {"Vzz_1e21_V_per_m2": 53.2, "asymmetry": 0.07}}}, "structure": {"cell": {"a": 11.495, "b": 7.514, "c": 7.654, "beta": 131.79}, "sites": [["Ba", "2a", 0, 0, 0], ["Ba", "2a", 0.5001, 0, 0.4848], ["Te", "2a", 0.1786, 0, 0.7179], ["Se", "2a", 0.6748, 0, 0.2388], ["Se", "4b", 0.2477, 0.257, 0.9993], ["Se", "4b", 0.2557, 0.2514, 0.5007]], "relaxed_in": "r²SCAN+rVV10", "starting_structure": "a calculated one from the Alexandria database"}, "ground_state": {"method": "r²SCAN+rVV10", "program": "dft", "energy_above_hull_meV_per_atom": 30, "magnetic_order": "none"}, "run_times": {"this_property": ["r²SCAN+rVV10 single point with electric field gradients (8 atoms, 180 k-points): 38 s on 4 vCPUs (AMD EPYC)."]}}